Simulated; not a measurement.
{"formula": "BeSO4", "space_group": "I-4", "property": "relaxed structure and ground state", "method": {"name": "vdW-DF2", "program": "VASP 6.6.1", "in_general": "The crystal is relaxed with density functional theory in VASP, a plane-wave PAW code, using vdW-DF2, a nonlocal van der Waals functional, with spin. DFT starts from a learned potential's guess (PET-MAD or PET-OMat) where that lies near the starting structure, and from the starting structure too where the guess goes far. A few collinear magnetic orders are tried wherever a moment survives, and the relaxation keeps the starting symmetry unless such an order lowers it. All this is at 0 K, for perfectly ordered crystals, without zero-point energy, spin–orbit coupling or a Hubbard U. VASP gives the energies, forces and stresses, and our own optimiser moves the atoms and the cell, with the stress corrected for the finite cutoff."}, "values": {"volume_Å3_per_atom": 12.09, "density_g_per_cm3": 2.41, "formation_energy_eV_per_atom": -1.868, "band_gap_eV": 6.51, "least_direct_gap_eV": 6.73, "magnetic_order": "none"}, "structure": {"cell": {"a": 4.549, "c": 7.011}, "sites": [["Be", "2a", 0, 0, 0], ["S", "2c", 0, 0.5, 0.25], ["O", "8g", 0.1401, 0.2663, 0.1297]], "relaxed_in": "vdW-DF2", "starting_structure": "a measured one from the Crystallography Open Database", "before_relaxation": {"space_group": "I-4", "cell": {"a": 4.49, "c": 6.9}, "sites": [["Be", "2a", 0, 0, 0], ["S", "2c", 0, 0.5, 0.25], ["O", "8g", 0.128, 0.266, 0.12]]}}, "measured": ["Measured at an unlisted temperature: a = 4.490 Å and c = 6.900 Å (Tschermaks Mineralogische und Petrographische Mitteilungen 5, 227, 1955; COD 1528540). The relaxed volume is 4.3% larger. In the measured cell, the relaxed fractional coordinates put every atom within 0.09 Å of its measured place. One Be atom's 4 nearest O in the measured crystal lie at a mean of 1.56 Å, and in the relaxed one the same atoms lie at a mean of 1.64 Å. Either the calculation or the measurement may be at fault, since published coordinates are often much less sure than the cell."], "notes_on_the_results": {"notes": ["Relaxed BeSO₄: space group I-4, 6 atoms in the primitive cell, 12.09 Å³ per atom, 2.41 g/cm³", "Neighbours: Be has 4 O at 1.64 Å [BeO₄ tetrahedron]. S has 4 O at 1.50 Å. O has 1 S at 1.50 Å and 1 Be at 1.64 Å.", "Formation energy: −1.868 eV per atom, from hcp Be (space group P6_3/mmc), orthorhombic S₈ (space group Fddd) and O₂ molecules.", "Magnetism: no moments survive from a start with parallel spins.", "Band gap (vdW-DF2): 6.51 eV, indirect, from the zone-boundary point k = (0.5, 0, 0.5) to Γ. The least direct gap is 6.73 eV, at Γ. Here k is in the reciprocal axes of the conventional cell."]}, "run_times": {"this_calculation": ["VASP, vdW-DF2 single point, 2 runs (6 atoms): 25 s (300 k-points) and 35 s (4×4×4 k-mesh, spin-polarised, light settings) on 16 vCPUs (AMD EPYC).", "The learned potential PET-OMat, finite-difference Hessian to precondition DFT's relaxation (6 atoms): 10 s on 4 vCPUs (AMD EPYC).", "VASP, vdW-DF2 relaxation (6 atoms, 4×4×4 k-mesh, 4 steps): 66 s on 16 vCPUs (AMD EPYC).", "VASP, vdW-DF2 single point with band energies (6 atoms, 5×5×5 k-mesh, bands at 154 k-points): 34 s on 16 vCPUs (AMD EPYC).", "Together these used 43 vCPU-minutes."]}}